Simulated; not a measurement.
{"formula": "MoC", "space_group": "P-6m2", "property": "phonon spectrum", "method": {"name": "harmonic phonons by finite displacements in r²SCAN", "program": "The DFT code for the forces and phonopy 4.13 for the interpolation, with our own scripts for the force constants and sums", "known_error": "In our tests on crystals that r²SCAN makes metals without moments, the entropy at 298 K was typically 2% from the measured one and at worst 13% too low (13 crystals), the highest optical frequency at Γ, without any longitudinal shift, typically 4% and at worst 14% (14), and the zone's boundary wasn't tested."}, "notes": ["The force constants are from frozen waves at 12 distinct wavevectors, on a superlattice that is at least 11 Å across.", "The electrons are smeared by 0.15 eV, which weakens any anomaly that comes from the Fermi surface.", "The sums over the modes are given whether or not the crystal survives to each temperature, and leave out anharmonicity, thermal expansion and the electrons' part.", "The k-points can move a metal's low modes far: in our tests a denser mesh raised one by half in one metal, and made a large imaginary one real in another.", "An instability that the Fermi surface causes between the calculated wavevectors could be missed, as could a weak one to a uniform strain.", "The Debye temperature is that of a Debye spectrum with the same mean frequency, and can lie far from the usual one, which rests on the sound waves.", "The dispersion's lines are in the reciprocal axes of the conventional cell, and run from Γ up to the wave that doubles the primitive cell. A point with * is interpolated, which is least sure for the lowest branches, and can make a real mode imaginary."], "structure": {"cell": {"a": 2.911, "c": 2.817}, "sites": [["Mo", "1a", 0, 0, 0], ["C", "1d", "1/3", "2/3", 0.5]], "relaxed_in": "r²SCAN", "starting_structure": "a calculated one from the Materials Project"}, "values": {"has_imaginary_modes": false, "highest_frequency_cm-1": 721, "optical_frequencies_at_gamma_cm-1": [514, 605, 605], "frequencies_at_zone_boundary_cm-1": {"M": [218, 241, 347, 576, 588, 670], "A": [227, 227, 380, 497, 497, 721], "L": [280, 301, 333, 605, 634, 644]}, "dispersion_cm-1": {"(ζ, 0, 0)": {"ζ = 0": [0, 0, 0, 514, 605, 605], "ζ = 1/8*": [81, 90, 137, 526, 602, 617], "ζ = 1/4": [153, 167, 251, 553, 593, 642], "ζ = 3/8*": [202, 222, 323, 578, 581, 662], "ζ = 1/2": [218, 241, 347, 576, 588, 670]}, "(ζ, ζ, 0)": {"ζ = 0": [0, 0, 0, 514, 605, 605], "ζ = 1/6*": [188, 189, 268, 562, 595, 641], "ζ = 1/4": [241, 258, 317, 585, 587, 643], "ζ = 1/3*": [257, 293, 316, 578, 594, 637], "ζ = 1/2": [218, 241, 347, 576, 588, 670]}, "(0, 0, ζ)": {"ζ = 0": [0, 0, 0, 514, 605, 605], "ζ = 1/8*": [83, 83, 153, 575, 589, 589], "ζ = 1/4": [156, 156, 273, 552, 552, 671], "ζ = 3/8*": [207, 207, 351, 514, 514, 716], "ζ = 1/2": [227, 227, 380, 497, 497, 721]}}, "density_of_states": {"bin_width_cm-1": 40, "percent_of_modes": [0, 0, 1, 2, 3, 8, 15, 13, 8, 0, 0, 0, 0, 3, 23, 12, 10, 1, 0]}, "mean_frequency_cm-1": 436, "mean_frequency_by_element_cm-1": {"Mo": 278, "C": 595}, "debye_temperature_of_the_mean_frequency_K": 837, "widest_gap_cm-1": 117, "branch_groups": [{"branches": 3, "range_cm-1": [0, 380], "kinetic_energy_percent": {"Mo": 97}}, {"branches": 3, "range_cm-1": [497, 721], "kinetic_energy_percent": {"C": 97}}], "zero_point_energy_meV_per_atom": 81.2, "vibrational_free_energy_meV_per_atom": {"50 K": 81, "100 K": 81, "200 K": 76, "298 K": 66, "600 K": 0, "1000 K": -141}, "vibrational_entropy_J_per_K_mol_atoms": {"50 K": 0.2, "100 K": 1.7, "200 K": 7.4, "298 K": 13.3, "600 K": 27.5, "1000 K": 39.5}, "isochoric_heat_capacity_J_per_K_mol_atoms": {"50 K": 0.7, "100 K": 4.5, "200 K": 12.4, "298 K": 17.2, "600 K": 22.5, "1000 K": 24.0}, "isochoric_specific_heat_at_298_K_J_per_g_K": 0.319, "mean_on_site_force_constant_N_per_m": {"Mo": 473, "C": 255}, "rms_displacement_along_one_axis_at_298_K_Å": {"Mo": 0.038, "C": 0.056}, "rms_displacement_along_one_axis_at_0_K_Å": {"Mo": 0.026, "C": 0.05}, "rms_displacement_by_axis_at_298_K_Å": {"Mo": {"c": 0.036, "perpendicular to c": 0.039}, "C": {"c": 0.055, "perpendicular to c": 0.057}}}, "measured": ["Measured on MoC (phase not stated): Debye temperature 620 K.", "Measured on MoC (phase not stated): heat capacity 30.88 J/(mol K), or 15.44 J/(K·mol of atoms) (298.15 K).", "Measured on MoC (phase not stated): heat capacity 30.9 J/(mol K) (298.15 K).", "Measured on MoC (phase not stated): heat capacity 30.88 J/(mol K) (298.15 K).", "Measured on MoC (phase not stated): standard entropy 36.7 J/(mol K) (298.15 K).", "Measured on MoC (phase not stated): standard entropy 34.309 J/(mol K) (298 K)."], "ground_state": {"method": "r²SCAN", "program": "dft", "energy_above_hull_meV_per_atom": 0, "magnetic_order": "none"}, "notes_on_the_results": {"notes": ["The zone's boundary is listed only where a wave doubles the cell. The softest mode there has 96% of its kinetic energy on Mo, and moves the atoms mostly perpendicular to c. Mo moves furthest."]}, "run_times": {"this_property": ["r²SCAN single point (2 atoms, 24×24×24 k-mesh): 8 s on 4 vCPUs (AMD EPYC).", "r²SCAN single point, 27 runs: from 12 s (2 atoms, 24×24×24 k-mesh) to 1.7 min (8 atoms, 3,456 k-points) on 16 vCPUs, summing to 17 min.", "phonopy, phonon spectrum and thermal properties from given force constants (2 atoms): 1 s on 4 vCPUs (AMD EPYC).", "phonopy, phonon density of states from given force constants (2 atoms): 1 s on 4 vCPUs (AMD EPYC).", "phonopy, phonon dispersion from given force constants (2 atoms): 1 s on 4 vCPUs (AMD EPYC).", "Together these used 4.6 vCPU-hours."]}}